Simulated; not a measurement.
{"series": "Responses to fields and strains: AlN with 2 Ca on cation sites and 2 X on cation sites, in a cell of 48 formula units, stress-free", "what_changes": "the element X", "about": "These values are gathered from the members' own records, and the series may have further members that aren't given here. A pair of members is compared in the methods that have both. The methods disagree on it if two put it in opposite orders, each by more than any stated margin, and it's otherwise too close to tell if one is within that margin. Signs are counted likewise. A percentage is null where the mean size is within the margin. Agreement between methods doesn't show that they're right.", "quantities": [{"quantity": "the wurtzite phase's static permittivity along c", "methods_and_checks": ["DFT, for one domain at 0 K, from structures that the learned potential PET-MAD proposed. Each functional has its own relaxations. Against measurements, the static permittivity of stress-free cells in r²SCAN+rVV10 had errors of −35 to +15% (9 values) in AlN and its alloys."], "members": [{"member": "Ti", "r²SCAN+rVV10": 10.05, "r²SCAN": 10.08, "PBEsol": 10.78, "LDA": 10.51, "HSE06": 10.02}, {"member": "Zr", "r²SCAN+rVV10": 10.3, "r²SCAN": 10.32, "PBEsol": 11.02, "LDA": 10.75, "HSE06": 10.28}, {"member": "Hf", "r²SCAN+rVV10": 10.11, "r²SCAN": 10.13, "PBEsol": 10.81, "LDA": 10.54, "HSE06": 10.11}, {"member": "Si", "r²SCAN+rVV10": 9.45, "r²SCAN": 9.48, "PBEsol": 10.12, "LDA": 9.86, "HSE06": 9.43}, {"member": "Ge", "r²SCAN+rVV10": 9.48, "r²SCAN": 9.5, "PBEsol": 10.15, "LDA": 9.88, "HSE06": 9.45}, {"member": "Sn", "r²SCAN+rVV10": 9.72, "r²SCAN": 9.74, "PBEsol": 10.4, "LDA": 10.12, "HSE06": 9.66}], "agreement": {"margin": 0.05, "all methods": {"on_each_member's_sign": {"agree": 6, "disagree": 0}, "on_each_pair's_order": {"agree": 13, "disagree": 0, "too_close_to_tell": 2}}, "r²SCAN against r²SCAN+rVV10": {"on_each_member's_sign": {"agree": 6, "disagree": 0}, "on_each_pair's_order": {"agree": 13, "disagree": 0, "too_close_to_tell": 2}, "mean_difference": 0.0233, "mean_absolute_difference_as_percent_of_the_mean_size": 0.2, "mean_absolute_difference_in_changes_between_members_as_percent_of_their_mean_size": 1.2}, "PBEsol against r²SCAN+rVV10": {"on_each_member's_sign": {"agree": 6, "disagree": 0}, "on_each_pair's_order": {"agree": 13, "disagree": 0, "too_close_to_tell": 2}, "mean_difference": 0.695, "mean_absolute_difference_as_percent_of_the_mean_size": 7.1, "mean_absolute_difference_in_changes_between_members_as_percent_of_their_mean_size": 7.3}, "LDA against r²SCAN+rVV10": {"on_each_member's_sign": {"agree": 6, "disagree": 0}, "on_each_pair's_order": {"agree": 13, "disagree": 0, "too_close_to_tell": 2}, "mean_difference": 0.425, "mean_absolute_difference_as_percent_of_the_mean_size": 4.3, "mean_absolute_difference_in_changes_between_members_as_percent_of_their_mean_size": 7.3}, "HSE06 against r²SCAN+rVV10": {"on_each_member's_sign": {"agree": 6, "disagree": 0}, "on_each_pair's_order": {"agree": 14, "disagree": 0, "too_close_to_tell": 1}, "mean_difference": -0.0267, "mean_absolute_difference_as_percent_of_the_mean_size": 0.3, "mean_absolute_difference_in_changes_between_members_as_percent_of_their_mean_size": 5.3}}}, {"quantity": "the wurtzite phase's e33, in C/m²", "methods_and_checks": ["DFT, for one domain at 0 K, from structures that the learned potential PET-MAD proposed. Each functional has its own relaxations. Against measurements, the constants e of stress-free cells in r²SCAN+rVV10 had errors of −13 to +24% (14 values) in AlN and its alloys."], "members": [{"member": "Ti", "r²SCAN+rVV10": 1.62, "r²SCAN": 1.57, "PBEsol": 1.7, "LDA": 1.77, "HSE06": 1.63}, {"member": "Zr", "r²SCAN+rVV10": 1.73, "r²SCAN": 1.68, "PBEsol": 1.81, "LDA": 1.89, "HSE06": 1.75}, {"member": "Hf", "r²SCAN+rVV10": 1.72, "r²SCAN": 1.67, "PBEsol": 1.8, "LDA": 1.87, "HSE06": 1.75}, {"member": "Si", "r²SCAN+rVV10": 1.49, "r²SCAN": 1.44, "PBEsol": 1.56, "LDA": 1.62, "HSE06": 1.5}, {"member": "Ge", "r²SCAN+rVV10": 1.48, "r²SCAN": 1.43, "PBEsol": 1.55, "LDA": 1.61, "HSE06": 1.49}, {"member": "Sn", "r²SCAN+rVV10": 1.55, "r²SCAN": 1.5, "PBEsol": 1.61, "LDA": 1.68, "HSE06": 1.56}], "agreement": {"margin": 0.015, "all methods": {"on_each_member's_sign": {"agree": 6, "disagree": 0}, "on_each_pair's_order": {"agree": 13, "disagree": 0, "too_close_to_tell": 2}}, "r²SCAN against r²SCAN+rVV10": {"on_each_member's_sign": {"agree": 6, "disagree": 0}, "on_each_pair's_order": {"agree": 13, "disagree": 0, "too_close_to_tell": 2}, "mean_difference": -0.05, "mean_absolute_difference_as_percent_of_the_mean_size": 3.1, "mean_absolute_difference_in_changes_between_members_as_percent_of_their_mean_size": 0.0}, "PBEsol against r²SCAN+rVV10": {"on_each_member's_sign": {"agree": 6, "disagree": 0}, "on_each_pair's_order": {"agree": 13, "disagree": 0, "too_close_to_tell": 2}, "mean_difference": 0.0733, "mean_absolute_difference_as_percent_of_the_mean_size": 4.6, "mean_absolute_difference_in_changes_between_members_as_percent_of_their_mean_size": 7.0}, "LDA against r²SCAN+rVV10": {"on_each_member's_sign": {"agree": 6, "disagree": 0}, "on_each_pair's_order": {"agree": 13, "disagree": 0, "too_close_to_tell": 2}, "mean_difference": 0.142, "mean_absolute_difference_as_percent_of_the_mean_size": 8.9, "mean_absolute_difference_in_changes_between_members_as_percent_of_their_mean_size": 11.4}, "HSE06 against r²SCAN+rVV10": {"on_each_member's_sign": {"agree": 6, "disagree": 0}, "on_each_pair's_order": {"agree": 13, "disagree": 0, "too_close_to_tell": 2}, "mean_difference": 0.015, "mean_absolute_difference_as_percent_of_the_mean_size": 0.9, "mean_absolute_difference_in_changes_between_members_as_percent_of_their_mean_size": 6.5}}}, {"quantity": "the wurtzite phase's d33 with its plane clamped, in pm/V", "methods_and_checks": ["DFT, for one domain at 0 K, from structures that the learned potential PET-MAD proposed. Each functional has its own relaxations. Against measurements, the constants d of stress-free cells in r²SCAN+rVV10 had errors of −22 to +28% (9 values) in AlN and its alloys."], "members": [{"member": "Ti", "r²SCAN+rVV10": 4.84, "r²SCAN": 4.69, "PBEsol": 5.53, "LDA": 5.53, "HSE06": 4.9}, {"member": "Zr", "r²SCAN+rVV10": 5.28, "r²SCAN": 5.13, "PBEsol": 6.05, "LDA": 6.04, "HSE06": 5.41}, {"member": "Hf", "r²SCAN+rVV10": 5.26, "r²SCAN": 5.1, "PBEsol": 6.0, "LDA": 5.97, "HSE06": 5.39}, {"member": "Si", "r²SCAN+rVV10": 4.09, "r²SCAN": 3.98, "PBEsol": 4.67, "LDA": 4.64, "HSE06": 4.17}, {"member": "Ge", "r²SCAN+rVV10": 4.11, "r²SCAN": 3.99, "PBEsol": 4.67, "LDA": 4.65, "HSE06": 4.19}, {"member": "Sn", "r²SCAN+rVV10": 4.47, "r²SCAN": 4.34, "PBEsol": 5.03, "LDA": 5.0, "HSE06": 4.52}], "agreement": {"margin": 0.05, "all methods": {"on_each_member's_sign": {"agree": 6, "disagree": 0}, "on_each_pair's_order": {"agree": 13, "disagree": 0, "too_close_to_tell": 2}}, "r²SCAN against r²SCAN+rVV10": {"on_each_member's_sign": {"agree": 6, "disagree": 0}, "on_each_pair's_order": {"agree": 13, "disagree": 0, "too_close_to_tell": 2}, "mean_difference": -0.137, "mean_absolute_difference_as_percent_of_the_mean_size": 2.9, "mean_absolute_difference_in_changes_between_members_as_percent_of_their_mean_size": 3.7}, "PBEsol against r²SCAN+rVV10": {"on_each_member's_sign": {"agree": 6, "disagree": 0}, "on_each_pair's_order": {"agree": 13, "disagree": 0, "too_close_to_tell": 2}, "mean_difference": 0.65, "mean_absolute_difference_as_percent_of_the_mean_size": 13.9, "mean_absolute_difference_in_changes_between_members_as_percent_of_their_mean_size": 17.4}, "LDA against r²SCAN+rVV10": {"on_each_member's_sign": {"agree": 6, "disagree": 0}, "on_each_pair's_order": {"agree": 13, "disagree": 0, "too_close_to_tell": 2}, "mean_difference": 0.63, "mean_absolute_difference_as_percent_of_the_mean_size": 13.5, "mean_absolute_difference_in_changes_between_members_as_percent_of_their_mean_size": 18.4}, "HSE06 against r²SCAN+rVV10": {"on_each_member's_sign": {"agree": 6, "disagree": 0}, "on_each_pair's_order": {"agree": 13, "disagree": 0, "too_close_to_tell": 2}, "mean_difference": 0.0883, "mean_absolute_difference_as_percent_of_the_mean_size": 1.9, "mean_absolute_difference_in_changes_between_members_as_percent_of_their_mean_size": 6.2}}}, {"quantity": "the wurtzite phase's thickness coupling kt², in %", "methods_and_checks": ["DFT, for one domain at 0 K, from structures that the learned potential PET-MAD proposed. Each functional has its own relaxations. Against measurements, the coupling of stress-free cells in r²SCAN+rVV10 had errors of −4 to +94% (7 values) in AlN and its alloys."], "members": [{"member": "Ti", "r²SCAN+rVV10": 8.1, "r²SCAN": 7.6, "PBEsol": 9.0, "LDA": 9.5, "HSE06": 8.2}, {"member": "Zr", "r²SCAN+rVV10": 9.1, "r²SCAN": 8.6, "PBEsol": 10.1, "LDA": 10.7, "HSE06": 9.4}, {"member": "Hf", "r²SCAN+rVV10": 9.2, "r²SCAN": 8.7, "PBEsol": 10.1, "LDA": 10.7, "HSE06": 9.5}, {"member": "Si", "r²SCAN+rVV10": 6.8, "r²SCAN": 6.4, "PBEsol": 7.5, "LDA": 8.0, "HSE06": 7.0}, {"member": "Ge", "r²SCAN+rVV10": 6.8, "r²SCAN": 6.4, "PBEsol": 7.4, "LDA": 7.9, "HSE06": 7.0}, {"member": "Sn", "r²SCAN+rVV10": 7.5, "r²SCAN": 7.0, "PBEsol": 8.1, "LDA": 8.6, "HSE06": 7.6}], "agreement": {"margin": 0.15, "all methods": {"on_each_member's_sign": {"agree": 6, "disagree": 0}, "on_each_pair's_order": {"agree": 13, "disagree": 0, "too_close_to_tell": 2}}, "r²SCAN against r²SCAN+rVV10": {"on_each_member's_sign": {"agree": 6, "disagree": 0}, "on_each_pair's_order": {"agree": 13, "disagree": 0, "too_close_to_tell": 2}, "mean_difference": -0.467, "mean_absolute_difference_as_percent_of_the_mean_size": 5.9, "mean_absolute_difference_in_changes_between_members_as_percent_of_their_mean_size": 4.1}, "PBEsol against r²SCAN+rVV10": {"on_each_member's_sign": {"agree": 6, "disagree": 0}, "on_each_pair's_order": {"agree": 13, "disagree": 0, "too_close_to_tell": 2}, "mean_difference": 0.783, "mean_absolute_difference_as_percent_of_the_mean_size": 9.9, "mean_absolute_difference_in_changes_between_members_as_percent_of_their_mean_size": 15.9}, "LDA against r²SCAN+rVV10": {"on_each_member's_sign": {"agree": 6, "disagree": 0}, "on_each_pair's_order": {"agree": 13, "disagree": 0, "too_close_to_tell": 2}, "mean_difference": 1.32, "mean_absolute_difference_as_percent_of_the_mean_size": 16.6, "mean_absolute_difference_in_changes_between_members_as_percent_of_their_mean_size": 20.0}, "HSE06 against r²SCAN+rVV10": {"on_each_member's_sign": {"agree": 6, "disagree": 0}, "on_each_pair's_order": {"agree": 13, "disagree": 0, "too_close_to_tell": 2}, "mean_difference": 0.2, "mean_absolute_difference_as_percent_of_the_mean_size": 2.5, "mean_absolute_difference_in_changes_between_members_as_percent_of_their_mean_size": 8.2}}}, {"quantity": "the wurtzite phase's C33, in GPa", "methods_and_checks": ["DFT, for one domain at 0 K, from structures that the learned potential PET-MAD proposed. Each functional has its own relaxations. Against measurements, the stiffness of stress-free cells in r²SCAN+rVV10 had errors of −16 to +14% (19 values) in AlN and its alloys."], "members": [{"member": "Ti", "r²SCAN+rVV10": 335.0, "r²SCAN": 335.0, "PBEsol": 307.0, "LDA": 321.0, "HSE06": 333.0}, {"member": "Zr", "r²SCAN+rVV10": 327.0, "r²SCAN": 327.0, "PBEsol": 300.0, "LDA": 313.0, "HSE06": 324.0}, {"member": "Hf", "r²SCAN+rVV10": 327.0, "r²SCAN": 327.0, "PBEsol": 300.0, "LDA": 314.0, "HSE06": 324.0}, {"member": "Si", "r²SCAN+rVV10": 363.0, "r²SCAN": 363.0, "PBEsol": 335.0, "LDA": 350.0, "HSE06": 360.0}, {"member": "Ge", "r²SCAN+rVV10": 359.0, "r²SCAN": 359.0, "PBEsol": 331.0, "LDA": 347.0, "HSE06": 357.0}, {"member": "Sn", "r²SCAN+rVV10": 347.0, "r²SCAN": 346.0, "PBEsol": 321.0, "LDA": 335.0, "HSE06": 345.0}], "agreement": {"margin": 1.5, "all methods": {"on_each_member's_sign": {"agree": 6, "disagree": 0}, "on_each_pair's_order": {"agree": 14, "disagree": 0, "too_close_to_tell": 1}}, "r²SCAN against r²SCAN+rVV10": {"on_each_member's_sign": {"agree": 6, "disagree": 0}, "on_each_pair's_order": {"agree": 14, "disagree": 0, "too_close_to_tell": 1}, "mean_difference": -0.167, "mean_absolute_difference_as_percent_of_the_mean_size": 0.0, "mean_absolute_difference_in_changes_between_members_as_percent_of_their_mean_size": 1.7}, "PBEsol against r²SCAN+rVV10": {"on_each_member's_sign": {"agree": 6, "disagree": 0}, "on_each_pair's_order": {"agree": 14, "disagree": 0, "too_close_to_tell": 1}, "mean_difference": -27.3, "mean_absolute_difference_as_percent_of_the_mean_size": 8.0, "mean_absolute_difference_in_changes_between_members_as_percent_of_their_mean_size": 4.9}, "LDA against r²SCAN+rVV10": {"on_each_member's_sign": {"agree": 6, "disagree": 0}, "on_each_pair's_order": {"agree": 14, "disagree": 0, "too_close_to_tell": 1}, "mean_difference": -13.0, "mean_absolute_difference_as_percent_of_the_mean_size": 3.8, "mean_absolute_difference_in_changes_between_members_as_percent_of_their_mean_size": 5.6}, "HSE06 against r²SCAN+rVV10": {"on_each_member's_sign": {"agree": 6, "disagree": 0}, "on_each_pair's_order": {"agree": 14, "disagree": 0, "too_close_to_tell": 1}, "mean_difference": -2.5, "mean_absolute_difference_as_percent_of_the_mean_size": 0.7, "mean_absolute_difference_in_changes_between_members_as_percent_of_their_mean_size": 3.1}}}]}